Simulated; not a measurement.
{"formula": "MgZrN2", "space_group": "R-3m", "property": "lattice thermal conductivity", "of": {"temperature_K": 600}, "method": {"name": "the phonons' Boltzmann equation with three-phonon, four-phonon and isotope scattering, and wave-like tunnelling between branches, on forces from r²SCAN", "program": "The DFT code, phono3py 4.13 and FourPhonon 1.3, with our own scripts for the force constants", "known_error": "In our test of r²SCAN near 300 K on 7 crystals with such strongly damped phonons, it was typically a factor of 1.4 from the measured value, and mostly too low."}, "notes": ["The crystal is taken as perfectly ordered, and any mixing of its elements on one kind of site, as in a solid solution, would usually lower the conductivity, and greatly if their masses differ widely.", "The conductivity is a mean over directions, for the perfect lattice as it is at 0 K, whether or not that survives to this temperature.", "The force constants were fitted to the forces in 108 randomly displaced supercells, with Born charges found by perturbation theory with r²SCAN.", "The strongest bonds set the cubic forces' share, which says little of a loosely held atom.", "The carriers' medians are weighted by the heat that each mode carries, and that of the free path needn't be the product of the other two. These medians follow whichever modes still carry the heat, so more scattering can raise them.", "Branches are counted from the lowest at each wavevector.", "The phonons' mesh has 3,249 wavevectors, and a listed mode's share of the heat is that of all its equivalent wavevectors together. The modes nearest Γ also stand for the longer waves that the mesh misses, so their shares, and those of the lowest frequencies, depend on the mesh.", "Tunnelling between branches is in the conductivity, and is left out of the shares of the heat and of the medians.", "The grains' walls are taken to scatter every phonon. The values by axis within one grain have the bulk crystal's tunnelling.", "Wavevectors q are in the reciprocal axes of the conventional cell.", "The remaining notes are on the crystal's structure and ground state.", "The gap in r²SCAN is typically 20 to 30% too narrow, by our tests."], "caution": "Some of these results are doubtful; see the notes after them.", "structure": {"cell": {"a": 3.214, "c": 15.383}, "sites": [["Mg", "3a", 0, 0, 0], ["Zr", "3b", 0, 0, 0.5], ["N", "6c", 0, 0, 0.2461]], "relaxed_in": "r²SCAN", "starting_structure": "a calculated one from the Alexandria database"}, "values": {"conductivity_W_per_m_K": 7.3, "conductivity_by_axis_W_per_m_K": {"a": 8.4, "b": 8.4, "c": 5.0}, "isotopically_pure_conductivity_W_per_m_K": 7.4, "conductivity_in_100_nm_grains_W_per_m_K": 5.7, "conductivity_by_axis_within_one_100_nm_grain_W_per_m_K": {"a": 6.7, "b": 6.7, "c": 3.5}, "frequency_below_which_heat_is_carried_in_100_nm_grains_cm-1": {"50%": 152, "90%": 395}, "percent_of_heat_by_the_lowest_three_branches_in_100_nm_grains": 70, "lattice_thermal_diffusivity_mm2_per_s": 2.2, "isochoric_heat_capacity_MJ_per_m3_K": 3.36, "heat_carriers": {"median_free_path_nm": 12, "median_speed_km_per_s": 4.7, "median_lifetime_ps": 2.3, "percent_of_heat_capacity_that_carries_half_the_heat": 1.2}, "frequency_below_which_heat_is_carried_cm-1": {"50%": 121, "90%": 346}, "percent_of_heat_by_frequency_cm-1": {"0 to 50": 5, "50 to 100": 35, "100 to 150": 20, "150 to 200": 12, "200 to 250": 9, "250 to 300": 6, "300 to 350": 2, "350 to 400": 2, "400 to 450": 3, "over 450": 4}, "percent_of_heat_by_branch": {"1": 13, "2": 34, "3": 30, "4": 6, "5": 6, "6": 1, "7 to 12": 9}, "modes_that_carry_the_most_heat": [{"branch": 3, "at": "q = (1/19, 0, 0)", "equivalent_wavevectors": 6, "frequency_cm-1": 57, "speed_km_per_s": 9.1, "lifetime_ps": 22, "percent_of_heat": 7.2}, {"branch": 3, "at": "q = (0, 0, 1/3)", "equivalent_wavevectors": 2, "frequency_cm-1": 60, "speed_km_per_s": 8.1, "lifetime_ps": 28, "percent_of_heat": 3.3}, {"branch": 2, "at": "q = (1/19, 0, 0)", "equivalent_wavevectors": 6, "frequency_cm-1": 35, "speed_km_per_s": 5.7, "lifetime_ps": 23, "percent_of_heat": 2.9}, {"branch": 2, "at": "q = (0, 1/19, 1/3)", "equivalent_wavevectors": 6, "frequency_cm-1": 54, "speed_km_per_s": 5.5, "lifetime_ps": 23, "percent_of_heat": 2.8}, {"branch": 3, "at": "q = (0, 1/19, 1/3)", "equivalent_wavevectors": 6, "frequency_cm-1": 79, "speed_km_per_s": 8.1, "lifetime_ps": 7.5, "percent_of_heat": 2.0}, {"branch": 3, "at": "q = (1/19, 1/19, 0)", "equivalent_wavevectors": 6, "frequency_cm-1": 97, "speed_km_per_s": 8.8, "lifetime_ps": 7.7, "percent_of_heat": 1.9}, {"branch": 1, "at": "q = (1/19, 0, 1/3)", "equivalent_wavevectors": 6, "frequency_cm-1": 51, "speed_km_per_s": 6.0, "lifetime_ps": 12, "percent_of_heat": 1.8}, {"branch": 3, "at": "q = (1/19, 1/19, 1/3)", "equivalent_wavevectors": 12, "frequency_cm-1": 107, "speed_km_per_s": 8.3, "lifetime_ps": 3.7, "percent_of_heat": 1.6}], "heat_capacity_weighted_anharmonic_linewidth_percent_of_frequency": 4.6, "cubic_forces_at_classical_thermal_displacements_percent_of_harmonic": 17, "four_phonon_percent_of_heat_carrying_phonons_scattering": 12, "tunnelling_percent_of_conductivity": 6}, "ground_state": {"method": "r²SCAN", "program": "dft", "energy_above_hull_meV_per_atom": 11, "magnetic_order": "none"}, "notes_on_the_results": {"notes": ["The conductivity would be 14% higher without four-phonon scattering, and unchanged in the relaxation-time approximation.", "Our own correction for the longest sound waves, which phono3py's mesh samples poorly, gives 10% of the conductivity.", "Tunnelling isn't calculated again for the mean values without four-phonon scattering, with one isotope of each element and in grains, but is held at 0.45 W/(m K).", "By the fitted force constants, the lowest optical mode at Γ is 166 cm⁻¹, moving the atoms mostly perpendicular to c, with 50% of its kinetic energy on Mg, 34% on Zr and 16% on N; and the lowest mode of the waves that double the cell, at q = (0, 0, 3/2), is 83 cm⁻¹, moving the atoms mostly perpendicular to c, with 94% of its kinetic energy on Zr.", "At 600 K its phonons are strongly damped. Heat then also shifts their frequencies, which is left out, and can change the value by a third or more.", "A separate calculation of its harmonic spectrum, by frozen waves, found no imaginary mode at its own wavevectors.", "The remaining notes are on the crystal's structure and ground state.", "The crystal lies 11 meV per atom above another structure of this formula, one from the Materials Project in space group I4_1/amd."]}, "run_times": {"this_property": ["Drawing of randomly displaced supercells: 1 s on 4 vCPUs (Intel Xeon).", "r²SCAN single point, 108 runs: from 6 s (16 atoms, 3×3×3 k-mesh) to 26 s (32 atoms, 18 k-points) on 4 vCPUs (AMD EPYC), summing to 23 min.", "r²SCAN single point, 4 runs (32 atoms): from 8 s to 15 s (both of those: 48 k-points) on 16 vCPUs (AMD EPYC), summing to 45 s.", "r²SCAN DFPT permittivity and Born charges with their ground state (4 atoms, 338 k-points, further k-points of its own for the field's response): 17 s on 4 vCPUs (AMD EPYC).", "phono3py and FourPhonon, phonon Boltzmann transport with three-phonon scattering and randomly sampled four-phonon processes, after a fit of force constants to given forces (4 atoms, 3,249 three-phonon q-points): 2.1 min on 16 vCPUs (AMD EPYC).", "Together these used 2.3 vCPU-hours."]}}